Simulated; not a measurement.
{"material": "Fe(110) on Ta-ended TaN(0001) (ε-TaN structure)", "family": "metal films on conducting carbides and nitrides", "design": {"metal": "Fe(110)", "substrate": "epsilon-TaN(0001):Ta"}, "interface": "Fe(110) on Ta-ended TaN(0001) (ε-TaN structure)", "metal_structure": "bcc", "model": "A clean film on a clean face, at 0 K. It is strained to a common cell with at least six of its atoms to a layer, and never to a smaller one or a multiple of that, even where the two lattices match, so it usually meets the face at many different sites. The work of adhesion is the work to part them, or twice the metal's surface energy if that is less. The contact angle follows from it by the Young–Dupré equation.", "method": "r²SCAN+rVV10 with PAW at 450 eV, in the DFT code. The learned potential PET-MAD searched for the face's reconstruction and the film's placing, and DFT relaxed the lowest that it found, with the ceramic's lower half held and the film's outer layers rigid. There is no dipole correction. Each material's crystal and surface energy, and an insulator's band edges, were calculated once beforehand, and aren't among this design's timed runs.", "check_against_measurements": {"summary": "The work of adhesion was compared with published wetting, mostly read at second hand (Samsonov 1980, Xiao 1996, Nicholas 1998, Frage 2002, and others). Nearly all is of liquid drops, whose works were divided by 0.78, the median ratio of the liquids' measured tensions to the calculated surface energies. Only six pairs on these crystals were scored, too few for a verdict. Changes between Ag, Cu, Co and Ni on TiN were 0.89 J/m² off, against 1.68 for predicting none. The one change of substrate was 2.7 J/m² off, against a single doubtful angle for Co on ZrN, so the least change is supported only for a change of metal. On TiN and TiC, Ag, Cu, Co and Sn came out 0.5 to 1.2 J/m² too high. Pairs that reacted in the laboratory or were disputed were left out, though some are allowed here, such as Co on TiC. The angle was not scored, and the height is unchecked. Those six are all on the rock salt structure. Two that were found later, Cu on Mo₂C and Ag on Ti₂SnC, were missed by 0.1 and 0.2 J/m². The second was calculated to wet fully, so its value is just twice silver's surface energy. The other structures are unchecked, as are films of Sb, Bi and compounds.", "properties": {"work of adhesion": {"bar": "missed, with an error in a change of 1.30 J/m² where at most 0.45 was allowed, on 4 independent changes where 8 were needed", "least_change_taken_as_resolved": "1.5 J/m²"}}}, "warnings": ["This face's ending names its highest atoms, or an ionic crystal's highest cation, which needn't make up its whole outer plane.", "PET-MAD has no spin and distorts iron films, so this placing is little better than random. A defect left in the film can lower the work by about 0.25 J/m².", "The pair was screened for reactions by a potential with no spin, which can miss this metal's."], "caution": "Some of these results are doubtful; see the notes after them.", "work_of_adhesion_J_per_m2": 5.54, "work_to_part_J_per_m2": 5.54, "work_to_part_before_sides_relax_J_per_m2": 6.04, "work_to_part_by_PET_MAD_J_per_m2": 6.52, "given_back_as_sides_relax_J_per_m2": {"film": 0.48, "ceramic": 0.02}, "contact_angle_degrees": 18, "metal_surface_energy_J_per_m2": 2.84, "ceramic_surface_energy_mean_of_both_faces_J_per_m2": 3.96, "first_layer_above_highest_ceramic_atom_angstrom": 2.03, "first_layer_to_nearest_ceramic_atom": {"Fe–Ta": {"least_angstrom": 2.55, "mean_angstrom": 2.71, "film_atoms": 12, "film_atoms_near_the_least": 10, "near_means_within_angstrom": 0.35}, "Fe–N": {"least_angstrom": 3.56, "mean_angstrom": 3.67, "film_atoms": 12, "film_atoms_near_the_least": 12, "near_means_within_angstrom": 0.35}}, "in_the_top_angstrom_of_a_cell_of_the_bare_face": "2 Ta", "area_angstrom2": 70.0, "film_principal_strains": [0.0495, -0.036], "angle_as_laid_between_film_shortest_in_plane_bond_and_face_shortest_repeat_degrees": 0.0, "k_mesh": [5, 2, 1], "crystals": ["TaN is indexed in P-62m, with a = 5.189 Å, c = 2.904 Å, as DFT relaxed it. It started from the Crystallography Open Database's entry 2106407, which PET-MAD relaxed first."], "structure_relaxed_by_PET_MAD": {"cell_angstrom": [[5.189, 0.0, 0.0], [2.594, 13.481, 0.0], [0.0, 0.0, 25.711]], "elements": ["Ta", "Ta", "Ta", "N", "N", "N", "N", "N", "N", "N", "N", "N", "Ta", "Ta", "Ta", "Ta", "Ta", "Ta", "Ta", "Ta", "Ta", "N", "N", "N", "N", "N", "N", "N", "N", "N", "Ta", "Ta", "Ta", "Ta", "Ta", "Ta", "Ta", "Ta", "Ta", "N", "N", "N", "N", "N", "N", "N", "N", "N", "Ta", "Ta", "Ta", "Ta", "Ta", "Ta", "Fe", "Fe", "Fe", "Fe", "Fe", "Fe", "Fe", "Fe", "Fe", "Fe", "Fe", "Fe", "Fe", "Fe", "Fe", "Fe", "Fe", "Fe", "Fe", "Fe", "Fe", "Fe", "Fe", "Fe", "Fe", "Fe", "Fe", "Fe", "Fe", "Fe", "Fe", "Fe", "Fe", "Fe", "Fe", "Fe", "Fe", "Fe", "Fe", "Fe", "Fe", "Fe", "Fe", "Fe", "Fe", "Fe", "Fe", "Fe"], "positions_angstrom": [[7.783, 13.481, 5.5], [2.594, 4.494, 5.5], [5.189, 8.987, 5.5], [4.527, 13.481, 5.515], [4.527, 4.494, 5.515], [1.933, 8.987, 5.515], [1.628, 2.819, 5.515], [4.222, 7.313, 5.515], [6.816, 11.807, 5.515], [4.222, 1.674, 5.515], [1.628, 6.168, 5.515], [4.222, 10.662, 5.515], [5.189, 2.996, 6.701], [2.594, 7.49, 6.701], [5.189, 11.983, 6.701], [2.594, 1.498, 6.701], [5.189, 5.992, 6.701], [2.594, 10.486, 6.701], [0.0, 0.0, 8.281], [2.594, 4.494, 8.281], [5.189, 8.988, 8.281], [2.038, 0.0, 8.281], [4.632, 4.494, 8.281], [2.038, 8.988, 8.281], [1.576, 2.729, 8.281], [4.17, 7.223, 8.281], [6.765, 11.717, 8.281], [4.17, 1.765, 8.281], [1.576, 6.259, 8.281], [4.17, 10.752, 8.281], [5.185, 2.996, 9.738], [2.612, 7.483, 9.729], [5.169, 11.986, 9.701], [2.58, 1.506, 9.73], [5.212, 5.989, 9.719], [2.582, 10.48, 9.704], [2.549, 13.475, 11.283], [2.623, 4.48, 11.357], [5.189, 9.0, 11.284], [4.575, 13.486, 11.169], [4.637, 4.502, 11.188], [2.021, 8.969, 11.181], [1.556, 2.752, 11.24], [4.243, 7.234, 11.17], [6.724, 11.728, 11.148], [4.147, 1.749, 11.205], [1.665, 6.248, 11.22], [4.143, 10.735, 11.144], [5.1, 2.98, 12.694], [2.732, 7.522, 12.661], [5.112, 11.965, 12.577], [2.531, 1.463, 12.653], [5.276, 5.993, 12.612], [2.528, 10.501, 12.589], [1.173, 2.126, 14.762], [3.754, 2.122, 14.739], [3.431, 4.539, 14.244], [2.068, 6.696, 14.825], [6.174, 4.524, 14.425], [4.675, 6.677, 14.822], [4.785, 9.066, 14.228], [3.673, 11.162, 14.644], [7.33, 9.068, 14.567], [6.17, 11.122, 14.646], [4.973, 13.359, 14.608], [7.6, 13.315, 14.139], [-0.059, 1.141, 16.346], [2.606, 1.185, 16.452], [2.264, 3.597, 16.237], [0.906, 5.657, 16.44], [4.767, 3.644, 16.199], [3.481, 5.661, 16.393], [3.424, 8.143, 16.215], [2.215, 10.349, 16.46], [5.895, 8.147, 16.243], [4.773, 10.254, 16.402], [3.701, 12.613, 16.378], [6.413, 12.608, 16.356], [1.689, 2.053, 18.193], [4.284, 2.053, 18.193], [3.419, 4.3, 18.193], [2.554, 6.547, 18.193], [6.013, 4.3, 18.193], [5.148, 6.547, 18.193], [4.284, 8.794, 18.193], [3.419, 11.041, 18.193], [6.878, 8.794, 18.193], [6.013, 11.041, 18.193], [5.148, 13.288, 18.193], [7.743, 13.288, 18.193], [0.824, 0.93, 20.211], [3.419, 0.93, 20.211], [2.554, 3.176, 20.211], [1.689, 5.423, 20.211], [5.148, 3.176, 20.211], [4.284, 5.423, 20.211], [3.419, 7.67, 20.211], [2.554, 9.917, 20.211], [6.013, 7.67, 20.211], [5.148, 9.917, 20.211], [4.284, 12.164, 20.211], [6.878, 12.164, 20.211]]}, "structure_relaxed_by_DFT": {"cell_angstrom": [[5.189, 0.0, 0.0], [2.594, 13.481, 0.0], [0.0, 0.0, 25.711]], "elements": ["Ta", "Ta", "Ta", "N", "N", "N", "N", "N", "N", "N", "N", "N", "Ta", "Ta", "Ta", "Ta", "Ta", "Ta", "Ta", "Ta", "Ta", "N", "N", "N", "N", "N", "N", "N", "N", "N", "Ta", "Ta", "Ta", "Ta", "Ta", "Ta", "Ta", "Ta", "Ta", "N", "N", "N", "N", "N", "N", "N", "N", "N", "Ta", "Ta", "Ta", "Ta", "Ta", "Ta", "Fe", "Fe", "Fe", "Fe", "Fe", "Fe", "Fe", "Fe", "Fe", "Fe", "Fe", "Fe", "Fe", "Fe", "Fe", "Fe", "Fe", "Fe", "Fe", "Fe", "Fe", "Fe", "Fe", "Fe", "Fe", "Fe", "Fe", "Fe", "Fe", "Fe", "Fe", "Fe", "Fe", "Fe", "Fe", "Fe", "Fe", "Fe", "Fe", "Fe", "Fe", "Fe", "Fe", "Fe", "Fe", "Fe", "Fe", "Fe"], "positions_angstrom": [[7.783, 13.481, 5.5], [2.594, 4.494, 5.5], [5.189, 8.987, 5.5], [4.527, 13.481, 5.515], [4.527, 4.494, 5.515], [1.933, 8.987, 5.515], [1.628, 2.819, 5.515], [4.222, 7.313, 5.515], [6.816, 11.807, 5.515], [4.222, 1.674, 5.515], [1.628, 6.168, 5.515], [4.222, 10.662, 5.515], [5.189, 2.996, 6.701], [2.594, 7.49, 6.701], [5.189, 11.983, 6.701], [2.594, 1.498, 6.701], [5.189, 5.992, 6.701], [2.594, 10.486, 6.701], [0.0, 0.0, 8.281], [2.594, 4.494, 8.281], [5.189, 8.988, 8.281], [2.038, 0.0, 8.281], [4.632, 4.494, 8.281], [2.038, 8.988, 8.281], [1.576, 2.729, 8.281], [4.17, 7.223, 8.281], [6.765, 11.717, 8.281], [4.17, 1.765, 8.281], [1.576, 6.259, 8.281], [4.17, 10.752, 8.281], [5.193, 2.995, 9.713], [2.6, 7.487, 9.702], [5.179, 11.988, 9.708], [2.593, 1.5, 9.714], [5.2, 5.988, 9.706], [2.586, 10.487, 9.702], [2.576, 13.476, 11.232], [2.616, 4.491, 11.231], [5.185, 8.993, 11.219], [4.603, 13.489, 11.173], [4.639, 4.497, 11.166], [2.023, 8.981, 11.15], [1.59, 2.745, 11.179], [4.202, 7.227, 11.148], [6.737, 11.729, 11.168], [4.179, 1.758, 11.172], [1.608, 6.246, 11.158], [4.15, 10.742, 11.163], [5.192, 3.009, 12.616], [2.638, 7.488, 12.587], [5.13, 11.993, 12.614], [2.608, 1.503, 12.621], [5.232, 5.997, 12.604], [2.549, 10.48, 12.589], [1.305, 2.223, 14.796], [3.905, 2.26, 14.829], [2.78, 4.52, 14.262], [1.549, 6.774, 14.781], [5.408, 4.513, 14.824], [4.138, 6.794, 14.81], [5.142, 8.975, 14.102], [3.598, 11.234, 14.8], [7.744, 8.988, 14.749], [6.212, 11.138, 14.81], [5.038, 13.46, 14.825], [7.635, 13.479, 14.255], [0.478, 1.075, 16.74], [3.06, 1.151, 16.822], [2.18, 3.401, 16.729], [1.224, 5.593, 16.827], [4.783, 3.323, 16.823], [3.81, 5.532, 16.781], [3.054, 7.837, 16.814], [2.234, 10.15, 16.832], [5.666, 7.878, 16.715], [4.79, 10.07, 16.706], [4.045, 12.359, 16.828], [6.65, 12.423, 16.763], [1.339, 2.236, 18.806], [3.934, 2.236, 18.806], [3.069, 4.483, 18.806], [2.204, 6.73, 18.806], [5.663, 4.483, 18.806], [4.798, 6.73, 18.806], [3.934, 8.977, 18.806], [3.069, 11.224, 18.806], [6.528, 8.977, 18.806], [5.663, 11.224, 18.806], [4.798, 13.47, 18.806], [7.393, 13.47, 18.806], [0.474, 1.112, 20.825], [3.069, 1.112, 20.825], [2.204, 3.359, 20.825], [1.339, 5.606, 20.825], [4.798, 3.359, 20.825], [3.934, 5.606, 20.825], [3.069, 7.853, 20.825], [2.204, 10.1, 20.825], [5.663, 7.853, 20.825], [4.798, 10.1, 20.825], [3.934, 12.347, 20.825], [6.528, 12.347, 20.825]]}, "notes_on_the_results": {"warnings": ["The first layer's atoms have moved sideways against one another by 0.6 Å in rms, so that layer has turned or rearranged under the rest of the film, and the results are for that structure. In PET-MAD this placing takes 6.52 J/m² to part, against a median of 6.49 for all 16.", "Relaxed from where they part, the two sides would give 5.72 J/m². The work to part is less, since a side lies lower when it's relaxed as it was first made."]}, "run_times": ["search of a film's placings with PET-MAD (102 atoms): 89 s on 16 vCPUs (Intel Xeon).", "r²SCAN+rVV10 relaxation of a slab (102 atoms): 1,234 s on 60 vCPUs (AMD EPYC).", "r²SCAN+rVV10 relaxation of a slab, 4 runs (48 to 54 atoms): 49 to 721 s each on 16 vCPUs (AMD EPYC, Intel Xeon)."]}